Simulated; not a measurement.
{"formula": "CaFe4(PO4)4", "space_group": "P-1", "property": "refractive index and optical absorption", "method": {"name": "r²SCAN+U by independent particles, moved to HSE06's gap, without excitons, local fields, phonons or spin–orbit coupling", "program": "dft", "known_error": "We have no test on magnets, and in our tests on 54 other crystals with direct gaps over 1.2 eV, it missed the refractive index measured below the gap by 3% on average."}, "notes": ["In a magnet one shift for all transitions is crude, and those within an ion's own shell, which colour many such crystals, are missing.", "The onsets share the error of HSE06's gap. In our tests on 44 magnetic insulators of 3d metals, HSE06 missed the measured gap, mostly an edge of absorption, by 0.7 eV on average, and was usually too wide.", "The remaining notes are on the crystal's structure and ground state.", "In our tests on oxides, the gap in r²SCAN with a U missed measured ones by 0.5 eV on average, and was about as often too wide as too narrow.", "r²SCAN+U can choose the wrong magnetic order, or give one to a crystal that really has none."], "caution": "Some of these results are doubtful; see the notes after them.", "values": {"refractive_index_at_long_wavelengths": 1.73, "electronic_permittivity": 2.98, "refractive_index_at_589_nm": 1.77, "refractive_index_at_589_nm_by_polarisation": {"at 30° from c": 1.73, "at 41° from a": 1.79, "at 50° from a": 1.8}, "birefringence_at_long_wavelengths": 0.059, "birefringence_at_589_nm": 0.07, "abbe_number": null, "onset_of_direct_absorption_at_1_per_μm_eV": 2.76, "onset_above_band_gap_eV": 1.12, "onset_of_direct_absorption_at_10_per_μm_eV": 3.57, "direct_absorption_at_589_nm_per_μm": 0.31, "efficiency_of_an_ideal_solar_cell_0.5_μm_thick_by_direct_absorption_percent": 7.1}, "structure": {"cell": {"a": 5.399, "b": 7.735, "c": 8.495, "alpha": 81.94, "beta": 91.22, "gamma": 105.05}, "sites": [["Ca", "1a", 0, 0, 0], ["Fe", "2i", 0.1362, 0.7216, 0.5292], ["Fe", "2i", 0.4305, 0.6779, 0.0393], ["P", "2i", 0.1351, 0.3519, 0.7995], ["P", "2i", 0.2948, 0.1411, 0.316], ["O", "2i", -0.0624, 0.5718, 0.3694], ["O", "2i", 0.1116, 0.7257, 0.0971], ["O", "2i", 0.1925, -0.0549, 0.3935], ["O", "2i", 0.2658, 0.1977, 0.8021], ["O", "2i", 0.0803, 0.2414, 0.3155], ["O", "2i", 0.3273, 0.4971, 0.8764], ["O", "2i", 0.4767, 0.7563, 0.5958], ["O", "2i", 0.3569, 0.1388, 0.1405]], "relaxed_in": "r²SCAN+U (U = 2.5 eV on Fe)", "starting_structure": "a calculated one from the Alexandria database"}, "ground_state": {"method": "r²SCAN+U", "program": "dft", "energy_above_hull_meV_per_atom": 71, "magnetic_order": "antiferromagnetic"}, "notes_on_the_results": {"notes": ["Every transition is moved up by 0.55 eV, which makes the least direct gap 1.63 eV, as in HSE06. That is also its band gap.", "The transition across r²SCAN+U's least direct gap is forbidden or nearly so: its Kane energy 2|p|²/m is under 0.01 eV. No transition at that point up to 3.0 eV higher has a mean Kane energy of 1 eV.", "Direct absorption that is under 1 per μm, but can still matter in a thick piece, begins at the least direct gap of 1.63 eV.", "Some polarisation reaches 1 per μm at 1.77 eV, but from 2.26 to 2.60 eV none does, and only at 3.54 eV do they all. The first polarisation lies at 32° from c and the last at 28° from c, 35° apart. In between, the strongest absorption falls back to 0.00 per μm, at 2.45 eV.", "Up to 9 eV, the mean ε₂, smoothed by 0.1 eV, has peaks of 1.7 at 4.3 eV and 0.96 at 6.3 eV.", "Light of 589 nm lies above the direct gap, so the index there is the real part of a complex one, which we haven't tested and which can change fast with the wavelength. The mean index rises by 0.0614 from 656 to 486 nm, for an Abbe number of 12.6, which doesn't count, since the crystal absorbs at or near those wavelengths.", "Sunlight (AM1.5G) offers 24.6 mA/cm² above the band gap of 1.63 eV, of which a film 500 nm thick on a mirror, with no reflection at its front, absorbs 6.0. With only the radiative loss of a perfect absorber with that gap, a film's efficiency would be 7.1%.", "A weaker band lies below the main absorption, and the onset at 1 per μm may be either's.", "The remaining notes are on the crystal's structure and ground state.", "The crystal's relaxation moved far from the starting structure."]}, "run_times": {"this_property": ["HSE06 single point with band energies (50 atoms, 12 k-points, bands at 6 k-points, spin-polarised): 3.0 min on 32 vCPUs (Intel Xeon).", "r²SCAN+U single point with independent-particle optics (50 atoms, 64 k-points, 386 bands, k·p interpolation between the k-points, spin-polarised): 5.3 min on 16 vCPUs (Intel Xeon).", "r²SCAN+U single point with independent-particle optics (50 atoms, 64 k-points, 1 k-point for the optics, 113 empty bands, spin-polarised): 4.0 min on 16 vCPUs (AMD EPYC).", "Together these used 4.0 vCPU-hours."]}}